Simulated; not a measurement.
{"material": "amorphous Sc₀.₇La₀.₃O₁.₅ on monolayer WS₂", "family": "amorphous insulators on monolayer channels", "design": {"channel": "WS2", "host": "Sc", "guest": "La", "share": 0.3, "nitrogen": 0}, "what": "one periodic stack of amorphous Sc₀.₇La₀.₃O₁.₅ and monolayer WS₂, with two interfaces", "formula": "La13Sc31W12H8O70S24", "method": "A stack is periodic, with one perfect trigonal prismatic sheet of 12 formula units between the two faces of a film of the insulator. The film was melted and quenched alone by the learned potential PET-MAD, with every mass set to 25 u, and four hydrogens on each face, which extra anions balance (two H₂O in an oxide). Restraints kept it within 21 Å, the anions apart, and each hydrogen on an anion near its face. That potential, with D3's dispersion, laid the sheet on the film and set the stack's height. Then r²SCAN+rVV10 relaxed its atoms for up to about eight steps at Γ, and r²SCAN at one other k-point lined up the sheet and the film's middle by the potentials at their atoms. The insulator's edges are medians over 6 cells of the glass alone, which PET-MAD quenched and r²SCAN relaxed. They are from PBE0 with 1/ε∞ of exact exchange, in one snapshot of PET-MAD's zero-point and 300 K vibrations. The sheet is cut from the 2H crystal, as r²SCAN+rVV10 relaxes that. Its edges are the free sheet's in HSE06, each moved as spin–orbit coupling moves r²SCAN's. The code is our DFT code, but for the crystal, the spin–orbit shifts and the glass's ε∞, which are VASP's.", "check_against_measurements": {"summary": "This method failed its check, against 20 barriers for holes by photoemission on MoS₂ and WS₂ of one or more layers. A change of insulator was 1.31 eV off (root mean square), where 0.5 was allowed and predicting no change gives 1.28. The values were 1.0 eV off, and the worst, one each of TiO₂ and ZnO, 2.5 eV. Three changes of channel on silica were 0.95 eV off, against 0.57. Six conduction edges by internal photoemission were from 0.4 eV too low to 1.4 eV too high. These figures are from before hydrogen was tethered to the anions in the melt. The channel's gap, which the barrier for electrons subtracts, is unchecked, as are the density, the permittivity and the bonds.", "properties": {}}, "caveats": ["The barriers rest on the dipoles of the film's faces, which the potential and the assumed amount of hydrogen set, and the standard errors leave that out. The potential feels no long-range field, and nothing keeps a film unpolarised. So a stack's barriers are for the film's middle, between faces whose own can differ by 2 eV. An insulator that is grown on a sheet may meet it quite differently, and its screening of the sheet's gap isn't included.", "A stack has a gap if r²SCAN gives it over 0.3 eV at its one k-point. The others are averaged in, and the mean is unsound if they are the majority.", "By our own rule, a cell is partly crystallised if its cations' strongest Bragg peak is over half a perfect crystal's. Glassy ones have 0.15 to 0.4 of it, and some lie between.", "The hybrid's gaps of these glasses can miss those of real films by about 2 eV either way. Silica's is 9.9 eV against a measured 8.9 (Afanas'ev and Stesmans, 2000).", "The quick quench leaves defects in some films, such as molecules of water, or silicon with under four anions."], "this_stack": {"electron_barrier_ev": 3.177, "hole_barrier_ev": 0.472, "r2scan_gap_at_one_k_point_ev": 1.548}, "mean_of_all_stacks": {"electron_barrier_ev": 3.158, "hole_barrier_ev": 0.491, "percent_with_a_gap": 100.0}, "partly_crystallised": false, "strongest_bragg_peak_of_the_cations": 0.216, "closest_pair_across_without_hydrogen": {"atoms": "S–O", "angstrom": 2.7}, "hydrogens_on_no_anion": 0, "oxygens_with_two_or_more_hydrogens": 0, "quench_ps": 14.7, "structure_from_learned_potential": {"lattice_angstrom": [[10.97, 0.0, 0.0], [-5.485, 9.5, 0.0], [0.0, 0.0, 23.504]], "sites_fractional": [["W", 0.1728, 0.6319, 0.0574], ["S", 0.8373, 0.2944, 0.9928], ["S", 0.8411, 0.2999, 0.126], ["W", 0.339, 0.9632, 0.0572], ["S", 0.0052, 0.6294, 0.9905], ["S", 0.0066, 0.6321, 0.1238], ["W", 0.1716, 0.1305, 0.0565], ["S", 0.8382, 0.7995, 0.9911], ["S", 0.8398, 0.7954, 0.1246], ["W", 0.3398, 0.4639, 0.0571], ["S", 0.0026, 0.1295, 0.9915], ["S", 0.0088, 0.1315, 0.1246], ["W", 0.5026, 0.7941, 0.0602], ["S", 0.1712, 0.463, 0.9915], ["S", 0.1743, 0.466, 0.1234], ["W", 0.5062, 0.2977, 0.0572], ["S", 0.1728, 0.9639, 0.99], ["S", 0.1722, 0.9644, 0.1219], ["W", 0.673, 0.6299, 0.0574], ["S", 0.3393, 0.2976, 0.9904], ["S", 0.3376, 0.2964, 0.1227], ["W", 0.8414, 0.9638, 0.0601], ["S", 0.5062, 0.6325, 0.9916], ["S", 0.5065, 0.6276, 0.1243], ["W", 0.6728, 0.1324, 0.061], ["S", 0.341, 0.7972, 0.9914], ["S", 0.3366, 0.7978, 0.1243], ["W", 0.8385, 0.4634, 0.058], ["S", 0.5087, 0.1301, 0.9919], ["S", 0.5021, 0.1303, 0.1251], ["W", 0.005, 0.7968, 0.0563], ["S", 0.6736, 0.4642, 0.9904], ["S", 0.6716, 0.4635, 0.1242], ["W", 0.005, 0.2966, 0.0585], ["S", 0.6714, 0.9622, 0.9983], ["S", 0.6716, 0.9625, 0.1273], ["O", 0.5169, 0.0045, 0.6683], ["O", 0.3878, 0.3951, 0.7896], ["O", 0.4244, 0.6268, 0.5713], ["Sc", 0.269, 0.7178, 0.2873], ["Sc", 0.3749, 0.7482, 0.5192], ["O", 0.6355, 0.1288, 0.4048], ["O", 0.8824, 0.4829, 0.7285], ["La", 0.6301, 0.8179, 0.2758], ["O", 0.2929, 0.7894, 0.5962], ["Sc", 0.5232, 0.6082, 0.7413], ["O", 0.2495, 0.1707, 0.7095], ["Sc", 0.6256, 0.3032, 0.4131], ["O", 0.5586, 0.7586, 0.6787], ["O", 0.3926, 0.4898, 0.4135], ["O", 0.6829, 0.875, 0.3746], ["O", 0.1049, 0.8612, 0.6917], ["La", 0.7301, 0.0431, 0.4691], ["Sc", 0.183, 0.8575, 0.417], ["Sc", 0.0492, 0.236, 0.4178], ["Sc", 0.0574, 0.8655, 0.7851], ["O", 0.4896, 0.3158, 0.3547], ["O", 0.9328, 0.7784, 0.5385], ["Sc", 0.8261, 0.6468, 0.4765], ["O", 0.5222, 0.3473, 0.5761], ["Sc", 0.5169, 0.8971, 0.7412], ["O", 0.6755, 0.0223, 0.8804], ["O", 0.8053, 0.2541, 0.6283], ["O", 0.7765, 0.4381, 0.3572], ["O", 0.716, 0.0563, 0.7696], ["O", 0.2662, 0.5332, 0.3209], ["Sc", 0.7074, 0.4618, 0.693], ["O", 0.6469, 0.9168, 0.554], ["La", 0.9229, 0.3587, 0.3096], ["La", 0.0282, 0.8306, 0.2417], ["O", 0.1996, 0.5715, 0.4916], ["Sc", 0.0578, 0.1392, 0.2835], ["O", 0.036, 0.287, 0.2397], ["O", 0.8161, 0.6415, 0.2781], ["O", 0.4023, 0.6921, 0.2291], ["O", 0.2969, 0.0532, 0.5971], ["Sc", 0.4031, 0.0817, 0.519], ["O", 0.7726, 0.5514, 0.6181], ["O", 0.0065, 0.6583, 0.4369], ["La", 0.02, 0.6814, 0.6069], ["O", 0.7961, 0.7101, 0.4004], ["O", 0.3598, 0.4849, 0.6849], ["O", 0.3451, 0.0275, 0.3713], ["Sc", 0.2645, 0.5809, 0.4058], ["O", 0.0387, 0.2216, 0.6825], ["La", 0.3927, 0.0951, 0.2753], ["O", 0.1792, 0.0742, 0.2483], ["O", 0.2299, 0.0401, 0.819], ["Sc", 0.3095, 0.9221, 0.6592], ["Sc", 0.3041, 0.1769, 0.4094], ["Sc", 0.3693, 0.2487, 0.6337], ["O", 0.9535, 0.9702, 0.7575], ["Sc", 0.5903, 0.6729, 0.41], ["O", 0.0457, 0.6067, 0.2954], ["O", 0.759, 0.4306, 0.4789], ["O", 0.1961, 0.2297, 0.3515], ["Sc", 0.9823, 0.4701, 0.4718], ["La", 0.775, 0.8993, 0.8252], ["O", 0.9366, 0.2565, 0.4928], ["Sc", 0.4209, 0.199, 0.7695], ["Sc", 0.1158, 0.5984, 0.7406], ["O", 0.4604, 0.2498, 0.4672], ["O", 0.6746, 0.2975, 0.2575], ["La", 0.0667, 0.0421, 0.5317], ["O", 0.0501, 0.4201, 0.3991], ["O", 0.1093, 0.4237, 0.768], ["O", 0.2002, 0.2441, 0.4673], ["Sc", 0.6376, 0.1444, 0.8283], ["Sc", 0.3494, 0.6538, 0.6462], ["O", 0.6929, 0.5916, 0.7464], ["Sc", 0.6511, 0.063, 0.6069], ["O", 0.4616, 0.0337, 0.7825], ["O", 0.5245, 0.2848, 0.6949], ["La", 0.6945, 0.7487, 0.592], ["Sc", 0.7179, 0.3659, 0.5631], ["O", 0.9449, 0.4823, 0.5562], ["O", 0.9305, 0.0182, 0.447], ["O", 0.0499, 0.8652, 0.3548], ["Sc", 0.4709, 0.9239, 0.3864], ["O", 0.8906, 0.9378, 0.2809], ["O", 0.2675, 0.7545, 0.3746], ["Sc", 0.887, 0.9168, 0.371], ["La", 0.8206, 0.5393, 0.8253], ["O", 0.8475, 0.3224, 0.8351], ["O", 0.1227, 0.5353, 0.6534], ["La", 0.0468, 0.3452, 0.5922], ["O", 0.3844, 0.917, 0.4765], ["O", 0.9121, 0.9596, 0.6157], ["O", 0.6381, 0.6337, 0.4948], ["O", 0.566, 0.6042, 0.3228], ["O", 0.2229, 0.2691, 0.585], ["O", 0.061, 0.687, 0.8008], ["O", 0.9279, 0.1546, 0.3469], ["O", 0.2489, 0.8672, 0.2453], ["O", 0.4438, 0.3671, 0.2527], ["O", 0.5501, 0.7586, 0.794], ["O", 0.6001, 0.3067, 0.8166], ["La", 0.8797, 0.2648, 0.7277], ["O", 0.6111, 0.1522, 0.5417], ["Sc", 0.2156, 0.338, 0.7319], ["O", 0.3108, 0.7605, 0.7151], ["Sc", 0.3687, 0.4294, 0.3289], ["O", 0.2089, 0.0088, 0.4714], ["Sc", 0.9256, 0.6474, 0.3522], ["La", 0.4015, 0.4264, 0.5142], ["O", 0.8856, 0.7717, 0.8396], ["O", 0.4858, 0.9048, 0.3029], ["O", 0.4667, 0.752, 0.4407], ["Sc", 0.646, 0.4628, 0.2956], ["Sc", 0.0402, 0.0301, 0.6829], ["H", 0.0846, 0.3375, 0.2059], ["H", 0.6847, 0.2988, 0.2167], ["H", 0.4233, 0.3766, 0.2137], ["H", 0.3652, 0.5947, 0.2176], ["H", 0.3824, 0.4035, 0.8301], ["H", 0.6548, 0.0037, 0.9203], ["H", 0.9267, 0.3227, 0.853], ["H", 0.2764, 0.0033, 0.8425]]}, "structure_after_r2scan": {"lattice_angstrom": [[10.97, 0.0, 0.0], [-5.485, 9.5, 0.0], [0.0, 0.0, 23.504]], "sites_fractional": [["W", 0.183, 0.6103, 0.0542], ["S", 0.8472, 0.2731, 0.9879], ["S", 0.8492, 0.2757, 0.1219], ["W", 0.3486, 0.9416, 0.0537], ["S", 0.0151, 0.608, 0.9872], ["S", 0.0159, 0.6088, 0.1213], ["W", 0.1814, 0.1085, 0.0534], ["S", 0.8484, 0.7761, 0.9882], ["S", 0.8489, 0.7739, 0.1217], ["W", 0.3495, 0.4419, 0.0539], ["S", 0.0131, 0.1076, 0.9876], ["S", 0.0177, 0.1097, 0.1217], ["W", 0.5146, 0.7745, 0.0557], ["S", 0.1818, 0.4419, 0.9877], ["S", 0.1837, 0.4436, 0.1204], ["W", 0.5152, 0.2753, 0.054], ["S", 0.1816, 0.9414, 0.9866], ["S", 0.1826, 0.943, 0.1199], ["W", 0.682, 0.6081, 0.0546], ["S", 0.349, 0.2755, 0.9868], ["S", 0.3477, 0.274, 0.1203], ["W", 0.8497, 0.9419, 0.0561], ["S", 0.5162, 0.6098, 0.9877], ["S", 0.5154, 0.6072, 0.1216], ["W", 0.682, 0.1081, 0.0555], ["S", 0.3502, 0.7755, 0.9873], ["S", 0.3479, 0.7768, 0.1213], ["W", 0.8488, 0.4413, 0.0545], ["S", 0.5171, 0.1092, 0.9879], ["S", 0.5134, 0.1082, 0.1215], ["W", 0.0157, 0.7751, 0.0538], ["S", 0.6829, 0.4424, 0.9873], ["S", 0.6817, 0.4412, 0.1211], ["W", 0.0148, 0.2748, 0.0547], ["S", 0.6836, 0.9408, 0.9905], ["S", 0.6816, 0.9409, 0.1232], ["O", 0.5165, 0.0163, 0.6704], ["O", 0.3817, 0.4058, 0.793], ["O", 0.4193, 0.6274, 0.575], ["Sc", 0.2717, 0.7228, 0.2876], ["Sc", 0.3829, 0.7577, 0.5213], ["O", 0.6347, 0.1319, 0.4068], ["O", 0.8706, 0.4898, 0.7258], ["La", 0.6329, 0.8216, 0.2789], ["O", 0.2971, 0.8009, 0.5977], ["Sc", 0.5181, 0.6211, 0.7435], ["O", 0.2427, 0.1829, 0.7122], ["Sc", 0.6262, 0.3071, 0.4151], ["O", 0.5547, 0.7707, 0.681], ["O", 0.3938, 0.4957, 0.415], ["O", 0.6866, 0.8804, 0.3761], ["O", 0.1004, 0.8758, 0.693], ["La", 0.7318, 0.0473, 0.4698], ["Sc", 0.1849, 0.8624, 0.4193], ["Sc", 0.0508, 0.2418, 0.4186], ["Sc", 0.0494, 0.8749, 0.7853], ["O", 0.4903, 0.3213, 0.3567], ["O", 0.9344, 0.7914, 0.5401], ["Sc", 0.8275, 0.6536, 0.4794], ["O", 0.5241, 0.3555, 0.5819], ["Sc", 0.5133, 0.9102, 0.7441], ["O", 0.6314, 0.0162, 0.8879], ["O", 0.7992, 0.2603, 0.6261], ["O", 0.7774, 0.4417, 0.3581], ["O", 0.7127, 0.0698, 0.7736], ["O", 0.2684, 0.5385, 0.3208], ["Sc", 0.6959, 0.4673, 0.6885], ["O", 0.6254, 0.9114, 0.5522], ["La", 0.927, 0.3658, 0.3108], ["La", 0.0305, 0.8323, 0.2447], ["O", 0.2029, 0.5783, 0.4927], ["Sc", 0.0591, 0.1439, 0.2841], ["O", 0.0346, 0.2885, 0.2379], ["O", 0.8154, 0.6444, 0.2793], ["O", 0.4025, 0.6876, 0.2262], ["O", 0.2936, 0.0595, 0.5987], ["Sc", 0.3977, 0.0821, 0.5203], ["O", 0.7712, 0.5642, 0.6156], ["O", 0.0075, 0.665, 0.4384], ["La", 0.0175, 0.6898, 0.609], ["O", 0.798, 0.7144, 0.4022], ["O", 0.3506, 0.499, 0.6908], ["O", 0.3463, 0.033, 0.373], ["Sc", 0.2665, 0.5879, 0.4075], ["O", 0.0347, 0.2346, 0.684], ["La", 0.3931, 0.0992, 0.2779], ["O", 0.1803, 0.0793, 0.2473], ["O", 0.2247, 0.0431, 0.8207], ["Sc", 0.3079, 0.9308, 0.6611], ["Sc", 0.3056, 0.1836, 0.4119], ["Sc", 0.3645, 0.2521, 0.6364], ["O", 0.948, 0.9833, 0.7589], ["Sc", 0.5918, 0.6779, 0.4121], ["O", 0.0488, 0.6158, 0.2955], ["O", 0.7601, 0.4362, 0.4795], ["O", 0.1971, 0.2333, 0.3525], ["Sc", 0.9863, 0.4781, 0.4731], ["La", 0.7739, 0.9186, 0.8281], ["O", 0.9388, 0.2627, 0.4946], ["Sc", 0.4126, 0.2107, 0.7736], ["Sc", 0.109, 0.6056, 0.7415], ["O", 0.4619, 0.2552, 0.4699], ["O", 0.6714, 0.2974, 0.2581], ["La", 0.0661, 0.0516, 0.5329], ["O", 0.0518, 0.4268, 0.3999], ["O", 0.0929, 0.4277, 0.772], ["O", 0.2024, 0.2525, 0.4686], ["Sc", 0.6335, 0.1595, 0.8315], ["Sc", 0.3471, 0.6648, 0.6485], ["O", 0.6833, 0.5967, 0.7426], ["Sc", 0.6455, 0.0641, 0.6069], ["O", 0.4588, 0.0466, 0.7853], ["O", 0.5174, 0.2887, 0.6998], ["La", 0.693, 0.756, 0.5937], ["Sc", 0.7178, 0.3692, 0.5629], ["O", 0.9456, 0.4923, 0.5569], ["O", 0.9334, 0.0259, 0.4469], ["O", 0.0511, 0.869, 0.3541], ["Sc", 0.4699, 0.9274, 0.3879], ["O", 0.8913, 0.9423, 0.2815], ["O", 0.2669, 0.7588, 0.3748], ["Sc", 0.8907, 0.9206, 0.3723], ["La", 0.8056, 0.5465, 0.8206], ["O", 0.8417, 0.3364, 0.836], ["O", 0.1179, 0.5465, 0.6559], ["La", 0.0487, 0.3556, 0.5929], ["O", 0.3761, 0.9172, 0.4766], ["O", 0.9016, 0.9763, 0.6161], ["O", 0.6388, 0.6412, 0.4968], ["O", 0.568, 0.6078, 0.3252], ["O", 0.2214, 0.2753, 0.5879], ["O", 0.0489, 0.6943, 0.7997], ["O", 0.931, 0.1626, 0.3469], ["O", 0.2549, 0.8713, 0.2424], ["O", 0.4443, 0.3737, 0.2536], ["O", 0.5497, 0.7742, 0.7974], ["O", 0.5845, 0.3138, 0.8251], ["La", 0.8673, 0.2717, 0.7249], ["O", 0.6059, 0.1548, 0.5424], ["Sc", 0.2066, 0.3474, 0.736], ["O", 0.3062, 0.7721, 0.7179], ["Sc", 0.3702, 0.4336, 0.3313], ["O", 0.2078, 0.0157, 0.4722], ["Sc", 0.9267, 0.6512, 0.3546], ["La", 0.4021, 0.4325, 0.5168], ["O", 0.8739, 0.782, 0.8402], ["O", 0.4855, 0.9081, 0.3041], ["O", 0.4682, 0.7597, 0.4408], ["Sc", 0.6467, 0.4662, 0.2977], ["Sc", 0.0341, 0.042, 0.6838], ["H", 0.1013, 0.3524, 0.2105], ["H", 0.6819, 0.3008, 0.2173], ["H", 0.4217, 0.385, 0.2151], ["H", 0.3703, 0.5888, 0.2308], ["H", 0.385, 0.4161, 0.8337], ["H", 0.5425, 0.9307, 0.8933], ["H", 0.941, 0.365, 0.8342], ["H", 0.28, 0.004, 0.8362]]}, "definitions": "The barrier for holes is the channel's valence edge less the insulator's, and that for electrons is the insulator's conduction edge less the channel's. By our own rule, the glass's valence edge passes over one filled level for every 20 anions, which in oxides usually puts it 0.2 to 0.7 eV under the highest, and with nitrogen can put it further. Its conduction edge passes over up to as many empty levels that are spread over fewer than ten atoms.", "run_times": ["r²SCAN and HSE06 on the channel in our DFT code, 2 runs (3 to 12 atoms): 22 to 28 s each on 16 vCPUs (AMD EPYC, Intel Xeon).", "melt, quench and vibrations of the glass with PET-MAD, 6 runs (100 atoms): 1,862 to 2,457 s each on 4 vCPUs (AMD EPYC).", "r²SCAN relaxation of the glass in our DFT code, 6 runs (100 atoms): 125 to 607 s each on 16 vCPUs (AMD EPYC, Intel Xeon).", "levels of the glass in our DFT code, once with HSE06 and twice with dielectric-dependent PBE0, 6 runs (100 atoms): 281 to 528 s each on 16 vCPUs (AMD EPYC).", "melt and quench of the film with PET-MAD, 16 runs (122 atoms): 1,379 to 2,052 s each on 4 vCPUs (AMD EPYC, Intel Xeon).", "relaxation of the sheet on the film with PET-MAD and D3, 16 runs (158 atoms): 393 to 631 s each on 4 vCPUs (AMD EPYC).", "r²SCAN+rVV10 relaxation of the stack in our DFT code, 16 runs (158 atoms): 63 to 123 s each on 16 vCPUs (AMD EPYC, Intel Xeon)."]}